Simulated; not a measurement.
{"material": "amorphous GeSe₂", "nominal_atomic_percent": {"Ge": 33.33, "Se": 66.67}, "how_its_cells_were_made": "A learned potential (a NEP) cooled 6 melts of about 99 atoms (starting temperature 1200 K) at 0.7 K/ps, under 0.3 GPa, and another, PET-MAD, annealed them. VASP, in r²SCAN+rVV10 without spin, then relaxed each glass's atoms and volume at 0 K. The melts were cooled under a load, which was chosen to bring six trial glasses near their measured densities. So fast a quench leaves more disorder than a real glass has, and the composition may really crystallise or unmix.", "cell": "Number 6 of 6. One cell's values scatter about the glass's.", "atoms_in_the_cell": {"Ge": 33, "Se": 66}, "structure": {"method": "A learned potential's quench, last relaxed in r²SCAN+rVV10 by our DFT code.", "cubic_cell_side_angstrom": 14.521, "positions_angstrom": {"Ge": [[10.89, 7.65, 3.34], [3.29, 5.71, 5.34], [12.11, 1.38, 5.91], [2.25, 3.3, 14.09], [0.44, 11.53, 1.57], [5.2, 1.23, 13.98], [9.95, 10.23, 12.3], [5.95, 13.6, 1.8], [13.82, 3.2, 0.64], [7.4, 6.41, 10.27], [5.3, 9.91, 8.71], [13.25, 8.42, 7.11], [6.83, 2.71, 10.92], [14.51, 5.71, 6.32], [2.1, 2.93, 7.1], [3.56, 10.62, 11.78], [2.78, 12.21, 3.31], [3.15, 6.15, 1.56], [5.48, 7.12, 3.74], [9.46, 6.78, 13.29], [11.35, 2.06, 2.94], [10.53, 4.84, 0.98], [13.37, 13.46, 8.67], [7.59, 8.59, 6.63], [10.69, 13.43, 10.95], [8.1, 12.95, 13.4], [6.22, 0.85, 7.78], [9.19, 2.23, 8.1], [3.01, 0.02, 6.29], [10.24, 8.39, 9.14], [12.41, 10.28, 3.76], [1.78, 9.15, 13.74], [2.44, 12.46, 8.89]], "Se": [[8.43, 0.03, 7.75], [2.29, 0.88, 8.38], [0.12, 3.52, 12.96], [9.29, 6.87, 1.19], [14.41, 3.65, 7.51], [6.58, 10.71, 6.84], [13.88, 0.14, 10.7], [12.29, 1.39, 0.83], [7.28, 7.28, 12.48], [10.29, 4.56, 13.14], [11.12, 12.75, 8.73], [9.64, 6.11, 9.62], [2.9, 12.8, 11.31], [13.2, 10.53, 6.02], [2.71, 2.0, 4.98], [8.24, 13.2, 2.26], [3.09, 1.34, 12.97], [5.67, 13.28, 13.86], [14.48, 10.72, 13.95], [3.93, 7.99, 5.34], [13.01, 2.97, 4.37], [9.13, 2.72, 10.44], [11.49, 2.54, 7.89], [1.79, 10.09, 2.9], [8.03, 3.84, 6.82], [11.61, 11.9, 12.51], [5.16, 13.62, 6.65], [9.91, 8.91, 6.87], [5.14, 7.77, 1.54], [7.7, 7.45, 4.58], [8.97, 10.11, 10.14], [0.9, 7.53, 7.53], [12.56, 8.49, 9.42], [5.02, 4.78, 4.01], [1.19, 5.41, 4.29], [9.44, 3.37, 2.46], [5.15, 11.94, 3.22], [6.16, 7.53, 8.35], [6.05, 2.66, 6.27], [1.99, 8.9, 11.37], [11.78, 0.99, 11.29], [12.81, 5.18, 1.55], [13.74, 14.29, 6.45], [1.9, 13.47, 1.53], [5.18, 1.32, 1.85], [1.95, 12.57, 5.5], [8.23, 10.64, 13.92], [13.14, 8.36, 2.66], [3.05, 10.08, 8.26], [3.86, 10.25, 14.11], [10.08, 9.95, 3.65], [11.2, 8.28, 12.71], [5.39, 1.06, 10.04], [0.14, 11.53, 8.99], [8.31, 13.59, 11.15], [5.81, 4.68, 10.08], [7.03, 2.52, 13.29], [3.98, 4.84, 14.09], [1.23, 7.34, 0.53], [3.34, 4.93, 7.57], [9.14, 14.38, 0.47], [13.05, 12.34, 2.74], [10.44, 0.46, 4.45], [5.8, 10.32, 10.96], [1.36, 2.89, 1.74], [12.28, 6.48, 6.06]]}}, "density": {"method": "The volume that VASP's r²SCAN+rVV10 gave after the learned potential's quench.", "known_error": "It was about 4% under the measured density in 32 chalcogenide glasses and films.", "g_per_cm3": 4.13}, "thermal_conductivity": {"method": "Calculated by the harmonic theory of Allen and Feldman, in r²SCAN+rVV10 without spin, by our plane-wave PAW DFT code. That relaxed the cell's atoms again at its volume, to 0.003 eV/Å, and found its force constants by perturbation theory, at 300 eV and Γ. They were interpolated to 4×4×4 wavevectors, with the long-ranged forces of the Born charges. A mode's diffusivity sums its couplings to the others by the heat flux, and we gave that sum's delta function a Gaussian's standard deviation of 0.42 meV, which is four spacings of the lower half of the modes. The modes have Bose–Einstein statistics, and the structure is frozen at every temperature. Anharmonicity, the long free paths of sound waves, any electrons' heat and a film's interfaces are left out.", "known_error": "It usually reads low, and it failed its check on changes. For about 35 chalcogenide glasses and films at room temperature, it gave a median of about 0.75 of the measured value, and 0.6 to 1.15 for eight in ten. Most bulk selenides read about 0.7, as did Ge₂Sb₂Te₅, the best-measured film, while one laboratory's films and two Te-rich glasses mostly read high. It followed the changes among bulk Ge–Ga–Se glasses, but among like tellurides it did worse than assuming none. Other temperatures are unchecked, and many such glasses soften or crystallise below 600 K.", "at_300_k_w_per_m_k": 0.158, "along_x_y_and_z_at_300_k_w_per_m_k": [0.167, 0.147, 0.16], "by_temperature_w_per_m_k": {"100 K": 0.136, "150 K": 0.148, "200 K": 0.153, "250 K": 0.156, "300 K": 0.158, "400 K": 0.16, "500 K": 0.161, "600 K": 0.161}}, "dielectric_response": {"method": "Perturbation theory in r²SCAN+rVV10 by our DFT code, on one shifted k-point, with the ions' part from the harmonic modes at Γ. One soft mode can dominate that part in a cell.", "known_error": "These weren't checked against measurements, and defect levels in a quenched cell's gap can inflate them. In 99 chalcogenide cells the electronic constant was a median 6% above that of a method in VASP, and the static one 9%.", "electronic_dielectric_constant": 6.38, "static_dielectric_constant": 8.68, "mean_born_charges_e": {"Ge": 2.36, "Se": -1.18}}, "run_times": ["r²SCAN+rVV10 relaxation, perturbation theory with a field and Allen–Feldman sums in our DFT code (99 atoms): 1,056 s on 16 vCPUs (AMD EPYC)."]}